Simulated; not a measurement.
{"formula": "NaIrIO6", "space_group": "P312", "property": "band gap", "method": {"name": "HSE06, without phonons or spin–orbit coupling", "program": "The DFT code (and the DFT code for the ground state's spin–orbit coupling)", "known_error": "In our one test on a magnet of a 4d or 5d metal HSE06's gap was about 2 eV wider than the measured one, and in 44 magnetic insulators of 3d metals it missed by 0.7 eV on average."}, "notes": ["Whether the gap is direct is judged in the zone of the magnetic cell, which is twice as large as the crystal's primitive cell and folds its bands.", "Spin–orbit coupling, which is left out, may change this gap.", "An atomic sphere holds only a third to three quarters of a 4d or 5d ion's spin.", "The remaining notes are on the crystal's structure and ground state.", "The magnetic orders were compared without spin–orbit coupling, which is strong on Ir, and can change which is lowest.", "r²SCAN can choose the wrong magnetic order, or give one to a crystal that really has none."], "caution": "The crystal's structure or ground state is in some doubt; see the notes after the results.", "values": {"band_gap_eV": 1.6, "gap_type": "indirect", "least_direct_gap_eV": 1.68, "band_gap_with_spin_orbit_eV": null, "sizes_of_the_largest_moments_within_atomic_spheres_μB": {"Ir": 0.47, "O": 0.13}}, "structure": {"cell": {"a": 5.201, "c": 5.06}, "sites": [["Na", "1a", 0, 0, 0], ["Ir", "1d", "1/3", "2/3", 0.5], ["I", "1f", "2/3", "1/3", 0.5], ["O", "6l", 0.3718, 0.0081, 0.7088]], "relaxed_in": "r²SCAN", "starting_structure": "a calculated one from the Alexandria database"}, "ground_state": {"method": "r²SCAN", "program": "The DFT code, and the DFT code for spin–orbit coupling, in r²SCAN's locally collinear form", "energy_above_hull_meV_per_atom": 58, "band_gap_eV": 0.36, "band_gap_with_spin_orbit_eV": 0.35, "magnetic_order": "antiferromagnetic", "kind_of_order_is_decided_in_this_method": false}, "notes_on_the_results": {"notes": ["HSE06 with spin–orbit coupling isn't set up here for magnets. The change that the coupling makes in r²SCAN would leave a gap of 1.57 eV, but what it does to this partly filled shell there needn't hold in HSE06.", "The remaining notes are on the crystal's structure and ground state.", "The magnetic order is undecided, since the lowest states are too close to rank with confidence.", "A distortion to a lower symmetry strains the crystal by up to 1.4% and shifts atoms by up to 0.06 Å, which is averaged out in the structure that is given.", "The two runs' gaps are 0.35 eV with the coupling and 0.38 eV without it. The gap with the coupling is given as it stands, so its difference from the ground state's own gap includes the change of PAW data. The spins' common axis was held where it started, and another may be lower in energy.", "With spin–orbit coupling, Ir's spin density can point many ways within each atom, and r²SCAN has no unique form for that. The run with it takes the locally collinear form, which follows the spin's direction at each point. The gap and Ir's spin can depend strongly on that choice, and on the code. The projected form, which is the DFT code's default and takes only the spin along one axis, tends to give narrower gaps, and the multicollinear form wider ones. None is known to be the most accurate."]}, "run_times": {"this_property": ["HSE06 single point with band energies (18 atoms, 30 k-points, bands at 8 k-points, spin-polarised): 83 s on 16 vCPUs (Intel Xeon)."]}}